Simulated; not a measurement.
{"material": "amorphous Si₅₆B₂₄Sr₂₀ oxide", "family": "silicate glasses and oxynitrides", "design": {"base": "Si", "second": "Sr", "second_percent": 20, "third": "B", "third_percent": 24, "fourth": null, "fourth_percent": 0, "nitrogen": 0}, "nominal_atomic_percent": {"B": 8.96, "O": 62.69, "Si": 20.9, "Sr": 7.46}, "method": "One cell of this glass, which learned potentials quenched from the melt and DFT then relaxed. One cell's values scatter about the glass's. Springs kept the hot anions from pairing. So fast a quench leaves more disorder than a real glass has, and the composition may really crystallise or unmix. VASP then calculated the cells in r²SCAN+rVV10 at one k-point, without spin. A learned potential proposes how the ions follow a strain or a field, and directions in which it slides are pinned. That can leave one cell's modulus a fifth too high. The moduli are Voigt's averages, an upper bound. Neighbours are counted within 1.32 times the cation's usual distance to its three nearest anions, and their means are over the cations. The mean bond length averages each kind of bond's median. The formation energy is from the elements' crystals and molecules, with no correction. The electrons' responses are plain r²SCAN's. The spectrum is of independent electrons on a finer mesh, with the empty bands raised by HSE06's shift. Tauc's line is fitted where α is 30,000 to 200,000 per cm, and no gap is given where it ends well below the cells' lowest transitions. The index is at 633 nm, from ε∞ in a finite field, with that spectrum's dispersion.", "check_against_measurements": {"summary": "Against measurements on dense films and bulk glasses of oxides and oxynitrides, this method's mean error, and its root-mean-square error in a change, were: density 1% low and 5% (45 cases); Young's modulus 18% low and 21% (29 cases); index 1% high and 3% (34 cases); dielectric constant κ 3% low and 37% (76 cases); Tauc gap 13% low and 23% (31 cases, and 1 with no value). Over amorphous materials of all sorts, they were 1% high and 2% for 50 bond lengths, and 1% high and 13% for 53 coordination numbers. No formation energy or thermal conductivity was compared.", "properties": {"density": {"bar": "met", "least_change_taken_as_resolved": "12%"}, "Young's modulus": {"bar": "missed, with an error in a change of 21% (23% among films), against a bar of 11% and 64% for predicting no change", "least_change_taken_as_resolved": "26%"}, "refractive index": {"bar": "missed, with an error in a change of 4.1% among films, against a bar of 3.5% and 19% for predicting no change", "least_change_taken_as_resolved": "7%"}, "dielectric constant κ": {"bar": "missed, with an error in a change of 37% (45% among films), against a bar of 15% and 90% for predicting no change", "least_change_taken_as_resolved": "57%"}, "Tauc gap": {"bar": "missed, with an error in a change of 23%, against a bar of 9% and 39% for predicting no change", "least_change_taken_as_resolved": "26%"}, "mean bond length": {"bar": "missed, with an error in a change of 2.7% among films, against a bar of 2% and 22% for predicting no change", "least_change_taken_as_resolved": "4%"}, "mean coordination number": {"bar": "missed, with an error in a change of 13% (15% among films), against a bar of 10% and 69% for predicting no change", "least_change_taken_as_resolved": "17%"}}}, "atoms_in_the_cell": {"B": 10, "O": 64, "Si": 21, "Sr": 7}, "density_g_per_cm3": 2.781, "youngs_modulus_gpa": 51.928, "mean_coordination": 4.368, "mean_bond_length_angstrom": 1.874, "formation_energy_ev_per_atom": -2.957, "bulk_modulus_gpa": 37.014, "shear_modulus_gpa": 20.506, "failures": [], "structure_from_the_learned_potential": {"cubic_cell_side_angstrom": 11.235, "positions_angstrom": {"B": [[9.749, 1.771, 10.898], [7.115, 6.338, 6.055], [4.276, 5.94, 9.195], [9.293, 5.2, 5.129], [10.294, 9.901, 8.098], [0.206, 10.352, 5.741], [6.159, 8.516, 7.008], [1.599, 7.644, 9.494], [7.305, 10.485, 6.25], [7.273, 6.961, 3.585]], "O": [[4.362, 7.831, 1.03], [4.518, 8.707, 3.507], [2.471, 7.629, 10.546], [4.174, 6.154, 3.132], [2.233, 9.986, 2.845], [9.466, 5.245, 10.185], [1.203, 8.877, 8.991], [7.993, 9.95, 10.581], [6.575, 6.585, 4.716], [6.976, 4.344, 0.286], [10.561, 9.92, 6.738], [4.843, 8.381, 6.964], [7.056, 11.035, 1.599], [6.087, 4.331, 2.765], [3.186, 1.233, 6.87], [4.418, 1.955, 9.67], [1.544, 4.189, 4.188], [3.674, 3.527, 2.859], [2.088, 0.195, 9.517], [8.587, 7.039, 3.416], [7.194, 0.655, 6.404], [2.625, 3.67, 8.632], [4.592, 4.487, 5.074], [7.158, 7.567, 6.827], [10.648, 5.416, 5.214], [6.307, 1.027, 3.899], [0.092, 4.085, 0.38], [0.12, 8.617, 2.207], [0.135, 2.96, 6.089], [8.765, 4.376, 4.177], [10.556, 3.037, 2.799], [4.796, 4.699, 9.544], [1.574, 5.177, 6.647], [4.844, 7.034, 9.8], [0.387, 4.242, 8.86], [10.767, 1.579, 0.586], [4.536, 11.144, 2.402], [1.71, 7.807, 4.332], [1.072, 6.53, 8.956], [10.001, 8.333, 11.147], [8.103, 2.86, 2.141], [3.617, 10.703, 4.941], [6.661, 9.823, 7.308], [1.627, 2.504, 1.932], [7.797, 7.394, 10.147], [8.523, 5.867, 6.029], [9.428, 8.957, 8.557], [8.765, 1.768, 4.438], [6.319, 5.346, 6.798], [6.485, 7.256, 2.437], [3.301, 6.021, 8.249], [5.745, 2.047, 1.447], [4.248, 9.694, 10.371], [5.022, 3.229, 7.445], [8.575, 1.123, 11.056], [7.883, 9.933, 5.219], [10.865, 10.844, 8.933], [6.738, 3.024, 5.508], [9.595, 10.423, 1.391], [9.953, 2.641, 9.868], [0.697, 10.125, 0.094], [0.03, 9.787, 4.511], [1.175, 0.005, 6.02], [2.396, 1.645, 4.269]], "Si": [[4.676, 4.637, 3.448], [10.601, 4.179, 10.104], [8.293, 10.944, 0.573], [1.764, 5.132, 8.306], [1.085, 8.962, 3.491], [7.284, 1.566, 5.084], [4.196, 3.29, 8.853], [10.749, 9.379, 0.927], [4.022, 8.158, 10.705], [2.635, 0.656, 5.528], [5.981, 0.715, 2.372], [3.74, 10.122, 3.436], [9.072, 2.994, 3.427], [5.67, 3.99, 6.205], [4.883, 7.482, 2.484], [2.254, 2.98, 3.392], [1.002, 10.312, 9.735], [0.13, 2.837, 1.414], [0.62, 4.352, 5.567], [6.691, 3.43, 1.527], [8.758, 8.616, 10.038]], "Sr": [[3.432, 6.9, 5.725], [7.261, 5.326, 9.218], [8.573, 6.256, 1.009], [4.541, 10.915, 8.205], [3.416, 0.715, 0.208], [0.925, 1.876, 8.002], [9.368, 8.149, 5.424]]}}, "structure_relaxed_by_dft": {"cubic_cell_side_angstrom": 11.172, "positions_angstrom": {"B": [[9.672, 1.764, 10.779], [7.064, 6.302, 6.04], [4.262, 5.911, 9.157], [9.253, 5.174, 5.059], [10.192, 9.883, 8.063], [0.168, 10.342, 5.701], [6.126, 8.461, 7.034], [1.571, 7.629, 9.381], [7.253, 10.414, 6.255], [7.226, 6.949, 3.581]], "O": [[4.259, 7.798, 1.052], [4.478, 8.642, 3.532], [2.414, 7.579, 10.457], [4.155, 6.097, 3.12], [2.203, 9.943, 2.86], [9.455, 5.29, 10.14], [1.209, 8.882, 8.889], [7.933, 9.884, 10.527], [6.511, 6.57, 4.705], [6.989, 4.309, 0.287], [10.453, 9.942, 6.703], [4.811, 8.32, 6.992], [7.02, 10.952, 1.622], [6.104, 4.295, 2.763], [3.153, 1.282, 6.855], [4.409, 1.933, 9.657], [1.539, 4.174, 4.085], [3.68, 3.49, 2.789], [2.047, 0.265, 9.465], [8.546, 7.013, 3.428], [7.158, 0.651, 6.406], [2.611, 3.648, 8.585], [4.57, 4.397, 5.04], [7.136, 7.518, 6.829], [10.604, 5.434, 5.156], [6.273, 1.052, 3.906], [0.132, 4.035, 0.342], [0.119, 8.533, 2.2], [0.101, 2.954, 5.975], [8.775, 4.334, 4.094], [10.54, 2.919, 2.739], [4.778, 4.666, 9.51], [1.608, 5.129, 6.553], [4.808, 7.003, 9.781], [0.378, 4.239, 8.765], [10.741, 1.53, 0.47], [4.506, 11.076, 2.422], [1.682, 7.783, 4.372], [1.049, 6.532, 8.8], [9.938, 8.273, 11.074], [8.076, 2.764, 2.131], [3.606, 10.648, 4.964], [6.624, 9.77, 7.331], [1.66, 2.423, 1.862], [7.71, 7.329, 10.094], [8.462, 5.796, 5.984], [9.358, 8.9, 8.501], [8.769, 1.719, 4.442], [6.25, 5.323, 6.776], [6.444, 7.234, 2.421], [3.299, 5.992, 8.195], [5.712, 2.025, 1.436], [4.167, 9.667, 10.336], [5.019, 3.171, 7.423], [8.498, 1.127, 10.985], [7.799, 9.852, 5.207], [10.752, 10.813, 8.926], [6.778, 3.032, 5.508], [9.556, 10.369, 1.385], [9.836, 2.676, 9.775], [0.72, 10.039, 0.096], [11.162, 9.762, 4.477], [1.155, 0.039, 5.979], [2.407, 1.634, 4.223]], "Si": [[4.676, 4.583, 3.418], [10.547, 4.183, 10.024], [8.242, 10.883, 0.576], [1.765, 5.111, 8.214], [1.055, 8.913, 3.493], [7.281, 1.554, 5.083], [4.179, 3.256, 8.822], [10.695, 9.307, 0.922], [3.958, 8.124, 10.656], [2.623, 0.68, 5.514], [5.948, 0.707, 2.383], [3.71, 10.065, 3.458], [9.068, 2.922, 3.397], [5.652, 3.944, 6.185], [4.837, 7.442, 2.48], [2.258, 2.95, 3.322], [0.986, 10.294, 9.677], [0.161, 2.759, 1.344], [0.628, 4.342, 5.472], [6.686, 3.383, 1.518], [8.68, 8.545, 9.978]], "Sr": [[3.451, 6.86, 5.697], [7.261, 5.242, 9.162], [8.532, 6.231, 1.026], [4.517, 10.89, 8.194], [3.358, 0.733, 0.248], [0.87, 1.891, 7.929], [9.327, 8.098, 5.456]]}}, "run_times": ["melt and quench on the learned potential PET-MAD-S 1.6 (with VASP's single points, to correct its pressure), 6 runs (99 to 102 atoms): 6,431 to 7,365 s each on 4 vCPUs (AMD EPYC).", "r²SCAN+rVV10 relaxation in VASP, 6 runs (99 to 102 atoms): 413 to 1,001 s each on 16 vCPUs (AMD EPYC).", "r²SCAN response to a field in VASP, 4 runs (99 to 102 atoms): 853 to 1,645 s each on 16 vCPUs (AMD EPYC, Intel Xeon).", "r²SCAN+rVV10 force constants in VASP, 4 runs (99 to 102 atoms): 310 to 491 s each on 16 vCPUs (AMD EPYC, Intel Xeon).", "r²SCAN+rVV10 elastic constants in VASP, 6 runs (99 to 102 atoms): 710 to 1,351 s each on 16 vCPUs (AMD EPYC, Intel Xeon).", "HSE06 levels in VASP, 4 runs (99 to 102 atoms): 139 to 243 s each on 16 vCPUs (AMD EPYC, Intel Xeon).", "r²SCAN optical spectrum in VASP, 4 runs (99 to 102 atoms): 451 to 859 s each on 16 vCPUs (AMD EPYC, Intel Xeon).", "r²SCAN response to a field in VASP (again, by damped steps, as the Born charges had missed their sum rule), 2 runs (99 to 102 atoms): 991 to 1,002 s each on 16 vCPUs (Intel Xeon)."]}